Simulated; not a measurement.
{"formula": "Y3AuGa3", "space_group": "C2/m", "property": "orbital make-up of the electronic states", "method": {"name": "r²SCAN, with Löwdin's projections of the states", "program": "our DFT code", "known_error": "In our tests on 61 crystals, our DFT code and VASP agreed within 0.05 eV on a centre and 1 point on a share nine times in ten, but another choice of orbitals often changes a share by 10 to 60% of itself, and typically moves a centre by 0.1 eV, or by 0.3 for an early metal's d and 0.7 for a metal's p."}, "notes": ["Our DFT code projects the states on free atoms' orbitals, made orthogonal by Löwdin's method, and our own script averages over energy, so counts and shares are approximate.", "A shell's centre is the mean energy of the middle 80% of its filled states, over all its element's atoms, and its marks are the means around their 10% and 90% points. Its count includes its share of the bonds, so a formally empty shell has one too.", "Energies are from the Fermi level, and states are counted down to −12 eV, or −17 for Y 4d, Ga 4s and Ga 4p. A shell may have gaps between its marks, so its centre is a mean and needn't be a level. Weight in a distant band can pull a mark far out, and the centre too.", "Densities of states are of both spins, and are converged to about 5%, except beside narrow peaks and in dips. Those at the Fermi level are averaged over about 0.1 eV, so beside a steep edge they take in its tail.", "The rest of the states lies in shells that aren't named, such as most elements' outer s, or in no orbital, as between the atoms. Most metals' empty p shells aren't projected on, so their neighbours' counts and shares take in part of that weight.", "The d shell of Y is wide enough to take in part of the neighbours' states, so its weight in the filled states and at the Fermi level can be too high.", "These states are calculated without spin–orbit coupling, which would split Au 5d."], "values": {"filled_shells": {"Y 4d": {"electrons_per_atom": 1.9, "centre_eV": -1.98, "lower_mark_eV": -6.2, "upper_mark_eV": -0.3}, "Au 5d": {"electrons_per_atom": 9.5, "centre_eV": -5.2, "lower_mark_eV": -6.1, "upper_mark_eV": -4.2}, "Ga 4s": {"electrons_per_atom": 1.1, "centre_eV": -6.42, "lower_mark_eV": -8.5, "upper_mark_eV": -2.7}, "Ga 4p": {"electrons_per_atom": 2.5, "centre_eV": -2.14, "lower_mark_eV": -6.0, "upper_mark_eV": -0.5}}, "states_at_the_fermi_level_per_eV_per_atom": 0.39, "mean_states_per_eV_per_atom_in_ranges_from_the_fermi_level": {"−1.5 to 0 eV": 0.71, "−0.3 to 0 eV": 0.44, "0 to 0.3 eV": 0.64, "0 to 1.5 eV": 0.53}, "shares_at_the_fermi_level_percent": {"Y 4d": 64, "Ga 4p": 26, "Au 5d": 3, "Ga 4s": 2, "the rest": 6}, "states_at_the_fermi_level_per_eV_per_atom_of_its_element": {"Y 4d": 0.58, "Au 5d": 0.078, "Ga 4s": 0.014, "Ga 4p": 0.23}}, "structure": {"cell": {"a": 10.675, "b": 4.394, "c": 14.291, "beta": 110.1}, "sites": [["Y", "4i", 0.0399, 0, 0.3814], ["Y", "4i", 0.1038, 0, 0.9243], ["Y", "4i", 0.2393, 0, 0.2269], ["Au", "4i", 0.2496, 0, 0.6136], ["Ga", "4i", 0.3713, 0, 0.4598], ["Ga", "4i", 0.3909, 0, 0.9251], ["Ga", "4i", 0.4736, 0, 0.7735]], "relaxed_in": "r²SCAN", "starting_structure": "a calculated one from the Alexandria database"}, "ground_state": {"method": "r²SCAN", "program": "our DFT code", "energy_above_hull_meV_per_atom": 14, "magnetic_order": "none"}, "notes_on_the_results": {"notes": ["Within 1.5 eV of the Fermi level the density of states, per eV and atom and averaged over about 0.1 eV, is highest (1.08) at −0.65 eV. It stays above half of that from −1.63 to −0.43 eV, which reaches beyond those 1.5 eV. Within 1.5 eV of the Fermi level it is lowest (0.38) at +1.15 eV."]}, "run_times": {"this_property": ["Our DFT code, r²SCAN single point with density of states (14 atoms, 9×9×9 k-mesh, 16×16×16 k-mesh for the density of states): 3.7 min on 16 vCPUs (AMD EPYC)."]}}